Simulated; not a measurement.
{"formula": "KBaBiO4", "space_group": "I4mm", "property": "spin–orbit splittings at the band edges", "method": {"name": "r²SCAN with spin–orbit coupling", "program": "dft", "known_error": "In our tests on 11 semiconductors with no atom heavier than tellurium, r²SCAN's split-off energies were typically 5% under the measured ones (in Carrier and Wei, arXiv:cond-mat/0403409), while its gaps are usually too narrow, and its spin splittings have had only one test against measurement (Sakano et al., arXiv:1205.3005)."}, "notes": ["The bands, and so the gap, were made self-consistent with spin–orbit coupling, with no atom moved.", "Coordinates of k are in the reciprocal axes of the conventional cell.", "The remaining notes are on the crystal's structure and ground state.", "The gap in r²SCAN is typically 20 to 30% too narrow, by our tests."], "structure": {"cell": {"a": 4.254, "c": 13.274}, "sites": [["K", "2a", 0, 0, 0], ["Ba", "2a", 0, 0, 0.2975], ["Bi", "2a", 0, 0, 0.643], ["O", "2a", 0, 0, 0.4907], ["O", "2a", 0, 0, 0.7991], ["O", "4b", 0, 0.5, 0.1553]], "relaxed_in": "r²SCAN", "starting_structure": "a calculated one from the Alexandria database"}, "values": {"r²SCAN_gap_without_the_coupling_eV": 1.47, "r²SCAN_gap_with_the_coupling_eV": 1.51, "valence_top_at": "near k = (0.53, 0.47, 0)", "conduction_bottom_at": "Γ", "valence_spin_splitting_meV": 2, "valence_spin_splitting_coefficient_α_eV_Å": "under 0.05", "conduction_spin_splitting_meV": 0, "conduction_spin_splitting_coefficient_α_eV_Å": 0.05}, "ground_state": {"method": "r²SCAN", "program": "dft", "energy_above_hull_meV_per_atom": 0, "magnetic_order": "none"}, "notes_on_the_results": {"notes": ["Without the coupling, neither edge is a threefold level that lies clear of the other bands, so no split-off energy is given.", "Spins at the valence edge: the band's two branches lie 2.2 meV apart. The edge lies 0.058 Å⁻¹ from the zone-boundary point k = (0.5, 0.5, 0), where time reversal makes them meet, and under 1 meV higher than the band there. Near that point they have no splitting that is linear in k, or one with a coefficient under 0.05 eV Å. The fit gives about 0.043, which is too small to be resolved here.", "Spins at the conduction edge: the band's two branches lie within 1 meV of each other. Near Γ they part by 2αk, with a linear coefficient α of 0.05 eV Å across [0 0 1] and next to nothing along it. The spins circle round the point at right angles to k, in Rashba's pattern. Their component along any one axis makes up at most 50% of their squared length, with each direction of k weighted by its splitting squared. Rashba's pattern makes up 100% of the spins' squared length, with the same weights."]}, "run_times": {"this_property": ["r²SCAN+SOC single point with band energies (7 atoms, 72 k-points, with a search for the band edges over many further k-points): 11 s on 16 vCPUs (AMD EPYC)."]}}